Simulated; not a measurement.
{"formula": "Ga4SnO7", "space_group": "Pmn2_1", "property": "self-trapping of a carrier as a small polaron", "of": {"carrier": "electron"}, "method": {"name": "r²SCAN supercell at one k-point, searched from several distortions in PBEsol, with the carrier's self-interaction avoided by taking its energy from an orbital of the distorted, neutral cell and its forces from a run with a twentieth of it", "program": "VASP 6.6.1, with our DFT code for the permittivities", "known_error": "In 34 cases in oxides and halides, of which only three were free holes, it agreed with measurement on whether a carrier traps itself."}, "notes": ["A starting distortion around a single atom was calculated for Ga and Sn, and for no other element.", "Only a few of the crystal's bonds and sites were distorted, so a trap elsewhere isn't ruled out.", "The values leave out spin–orbit coupling.", "The remaining notes are on the crystal's structure and ground state.", "The gap in r²SCAN is typically 20 to 30% too narrow, by our tests."], "values": {"trapping_energy_eV": 0.0}, "structure": {"cell": {"a": 12.953, "b": 5.329, "c": 5.065}, "sites": [["Ga", "4b", 0.1195, 0.1704, 0], ["Ga", "4b", 0.2441, 0.681, 0.0185], ["Sn", "2a", 0, 0.6689, 0.3467], ["O", "2a", 0, 0.329, 0.1061], ["O", "4b", 0.1188, 0.8344, 0.0965], ["O", "4b", 0.1425, 0.1784, 0.651], ["O", "4b", 0.2253, 0.3591, 0.1608]], "relaxed_in": "r²SCAN", "starting_structure": "a calculated one from the Alexandria database"}, "ground_state": {"method": "r²SCAN", "program": "our DFT code", "energy_above_hull_meV_per_atom": 95, "magnetic_order": "none"}, "notes_on_the_results": {"notes": ["The supercell has 96 atoms, and its images lie 10.7 Å apart. In that cell, at one mean-value k-point, away from Γ, VASP relaxed four starting distortions with PBEsol, in which none bound the electron, and then the likeliest of them with r²SCAN. In r²SCAN, at that k-point, the undistorted cell's lowest empty orbital is 48% on O, 34% on Ga and 18% on Sn, counting only what lies within spheres about the atoms, which would miss much of it if it is s-like.", "No self-trapped electron was found. From the likeliest starting structure it spread too far to count as localised in both functionals, even when the forces that it exerts on the atoms were artificially increased. So the trapping energy is given as 0. A large polaron, wider than the cell, isn't ruled out."]}, "run_times": {"this_property": ["Our DFT code, r²SCAN single point (24 atoms, 36 k-points): 19 s on 4 vCPUs (AMD EPYC).", "Our DFT code, r²SCAN DFPT Γ-point phonons, permittivity and Born charges with their ground state (24 atoms, 36 k-points, further k-points of its own for the field's response): 2.2 min on 16 vCPUs (AMD EPYC).", "pydefect, finite-size charge corrections, 2 runs: 2 to 4 s each on 4 vCPUs."]}}